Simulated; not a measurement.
{"material": "amorphous La₁O₀.₉₁N₀.₃₉ on GaN", "family": "amorphous insulators on GaN and silicon carbide", "design": {"channel": "GaN", "host": "La", "guest": null, "share": 0.3, "nitrogen": 0.3}, "what": "one periodic stack of amorphous La₁O₀.₉₁N₀.₃₉ and GaN(0001), with two interfaces", "formula": "Ga120La43H18N139O45", "method": "Quenched from the melt with the learned potential PET-MAD, and partly relaxed in r²SCAN with the channel's inner planes held. The barriers use this stack's line-up, HSE06 edges for the channel, and dielectric-dependent PBE0 edges for the vibrating glass. The channel is two mirrored halves, whose backs are capped with hydrogen and face each other across a gap.", "check_against_measurements": {"summary": "Barriers for holes were compared with 18 photoemission values from three groups, mostly of simple oxides on GaN. A change of insulator within one group's values was 0.63 eV off, against 1.03 eV for predicting no change, but among the metal oxides alone it was hardly better than predicting no change. Barriers for electrons failed the same check (1.6 eV off, no better than no change), and oxynitrides, the interface's own dipole and the other properties are unchecked.", "properties": {"barrier for holes": {"bar": "missed, with an error in a change of 0.63 eV, where 0.5 was allowed and predicting no change gives 1.03", "least_change_taken_as_resolved": "0.65 eV"}}, "failed": {"barrier for electrons": "an error in a change of 1.63 eV, against a bar of 0.50 and 1.60 for predicting no change"}}, "known_limit": "Against 12 measured cases on GaN and SiC, ten of this method's conduction edges were within about 0.8 eV, as often high as low. MgO's was about 3 eV too low, and that of an oxide of Al and Ti 1.5 eV too high. So a change in the barrier for electrons between insulators was no better than predicting none.", "caveats": ["By our own rule, a cell is partly crystallised if its cations' strongest Bragg peak is over half a perfect crystal's. Glassy ones have 0.15 to 0.4 of it, and some lie between.", "The hybrid's gaps of these glasses can miss those of real films by about 2 eV either way. Silica's is 9.9 eV against a measured 8.9 (Afanas'ev and Stesmans, 2000), and MgO's barriers on GaN are 2.3 eV for holes and 0.1 for electrons, against a measured 1.2 and 2.8 (Supardan and colleagues, 2019)."], "against_photoemission": "This very pair wasn't compared. In the check's La₂O₃ on GaN, the barrier for holes is 0.97 eV below one group's measured value. Nitrogen moves the valence edge, and this design may miss by another amount.", "quench_ps": 13.8, "partly_crystallised": false, "strongest_bragg_peak_of_the_cations": 0.418, "barriers_ev": {"electrons": 0.188, "holes": -0.541}, "r2scan_gap_at_one_k_point_ev": 0.027, "largest_force_left_ev_angstrom": 0.128, "structure_from_learned_potential": {"lattice_angstrom": [[9.567, 5.524, 0.0], [-9.567, 5.524, 0.0], [0.0, 0.0, 50.103]], "sites_fractional": [["Ga", 0.0078, 0.4851, 0.5594], ["Ga", 0.152, 0.8268, 0.5617], ["Ga", 0.0043, 0.014, 0.5629], ["Ga", 0.1543, 0.3435, 0.5592], ["Ga", 0.33, 0.6744, 0.5606], ["Ga", 0.3374, 0.1839, 0.5653], ["Ga", 0.4982, 0.5002, 0.5523], ["Ga", 0.6663, 0.83, 0.5612], ["Ga", 0.4995, 0.9957, 0.5622], ["Ga", 0.6797, 0.3314, 0.5594], ["Ga", 0.8286, 0.6565, 0.5607], ["Ga", 0.8292, 0.1601, 0.5499], ["N", 0.1615, 0.6663, 0.5472], ["N", 0.3292, 0.002, 0.5519], ["N", 0.1719, 0.1795, 0.5487], ["N", 0.3323, 0.5058, 0.5478], ["N", 0.5021, 0.8337, 0.5478], ["N", 0.5087, 0.3358, 0.5482], ["N", 0.6671, 0.666, 0.5466], ["N", 0.831, 0.9937, 0.5469], ["N", 0.6598, 0.1589, 0.5462], ["N", 0.8433, 0.4987, 0.5475], ["N", 0.9915, 0.8358, 0.5489], ["N", 0.9906, 0.324, 0.5418], ["Ga", 0.1657, 0.6672, 0.5082], ["Ga", 0.3323, 0.0002, 0.5099], ["Ga", 0.1675, 0.1679, 0.5092], ["Ga", 0.3314, 0.5011, 0.5073], ["Ga", 0.5006, 0.8337, 0.5086], ["Ga", 0.5002, 0.3309, 0.5078], ["Ga", 0.669, 0.6687, 0.5072], ["Ga", 0.8338, 0.9965, 0.5072], ["Ga", 0.6635, 0.1654, 0.5067], ["Ga", 0.8355, 0.5005, 0.5082], ["Ga", 0.9992, 0.834, 0.5091], ["Ga", 0.0006, 0.3343, 0.5045], ["N", 0.0, 0.5, 0.4954], ["N", 0.1667, 0.8333, 0.4954], ["N", 0.0, 0.0, 0.4954], ["N", 0.1667, 0.3333, 0.4954], ["N", 0.3333, 0.6667, 0.4954], ["N", 0.3333, 0.1667, 0.4954], ["N", 0.5, 0.5, 0.4954], ["N", 0.6667, 0.8333, 0.4954], ["N", 0.5, 0.0, 0.4954], ["N", 0.6667, 0.3333, 0.4954], ["N", 0.8333, 0.6667, 0.4954], ["N", 0.8333, 0.1667, 0.4954], ["Ga", 0.0, 0.5, 0.4563], ["Ga", 0.1667, 0.8333, 0.4563], ["Ga", 0.0, 0.0, 0.4563], ["Ga", 0.1667, 0.3333, 0.4563], ["Ga", 0.3333, 0.6667, 0.4563], ["Ga", 0.3333, 0.1667, 0.4563], ["Ga", 0.5, 0.5, 0.4563], ["Ga", 0.6667, 0.8333, 0.4563], ["Ga", 0.5, 0.0, 0.4563], ["Ga", 0.6667, 0.3333, 0.4563], ["Ga", 0.8333, 0.6667, 0.4563], ["Ga", 0.8333, 0.1667, 0.4563], ["N", 0.1667, 0.6667, 0.4435], ["N", 0.3333, 1.0, 0.4435], ["N", 0.1667, 0.1667, 0.4435], ["N", 0.3333, 0.5, 0.4435], ["N", 0.5, 0.8333, 0.4435], ["N", 0.5, 0.3333, 0.4435], ["N", 0.6667, 0.6667, 0.4435], ["N", 0.8333, 1.0, 0.4435], ["N", 0.6667, 0.1667, 0.4435], ["N", 0.8333, 0.5, 0.4435], ["N", 0.0, 0.8333, 0.4435], ["N", 1.0, 0.3333, 0.4435], ["Ga", 0.1667, 0.6667, 0.4045], ["Ga", 0.3333, 1.0, 0.4045], ["Ga", 0.1667, 0.1667, 0.4045], ["Ga", 0.3333, 0.5, 0.4045], ["Ga", 0.5, 0.8333, 0.4045], ["Ga", 0.5, 0.3333, 0.4045], ["Ga", 0.6667, 0.6667, 0.4045], ["Ga", 0.8333, 1.0, 0.4045], ["Ga", 0.6667, 0.1667, 0.4045], ["Ga", 0.8333, 0.5, 0.4045], ["Ga", 0.0, 0.8333, 0.4045], ["Ga", 1.0, 0.3333, 0.4045], ["N", 0.0, 0.5, 0.3917], ["N", 0.1667, 0.8333, 0.3917], ["N", 0.0, 0.0, 0.3917], ["N", 0.1667, 0.3333, 0.3917], ["N", 0.3333, 0.6667, 0.3917], ["N", 0.3333, 0.1667, 0.3917], ["N", 0.5, 0.5, 0.3917], ["N", 0.6667, 0.8333, 0.3917], ["N", 0.5, 0.0, 0.3917], ["N", 0.6667, 0.3333, 0.3917], ["N", 0.8333, 0.6667, 0.3917], ["N", 0.8333, 0.1667, 0.3917], ["Ga", 0.0, 0.5, 0.3526], ["Ga", 0.1667, 0.8333, 0.3526], ["Ga", 0.0, 0.0, 0.3526], ["Ga", 0.1667, 0.3333, 0.3526], ["Ga", 0.3333, 0.6667, 0.3526], ["Ga", 0.3333, 0.1667, 0.3526], ["Ga", 0.5, 0.5, 0.3526], ["Ga", 0.6667, 0.8333, 0.3526], ["Ga", 0.5, 0.0, 0.3526], ["Ga", 0.6667, 0.3333, 0.3526], ["Ga", 0.8333, 0.6667, 0.3526], ["Ga", 0.8333, 0.1667, 0.3526], ["N", 0.1667, 0.6667, 0.3399], ["N", 0.3333, 1.0, 0.3399], ["N", 0.1667, 0.1667, 0.3399], ["N", 0.3333, 0.5, 0.3399], ["N", 0.5, 0.8333, 0.3399], ["N", 0.5, 0.3333, 0.3399], ["N", 0.6667, 0.6667, 0.3399], ["N", 0.8333, 1.0, 0.3399], ["N", 0.6667, 0.1667, 0.3399], ["N", 0.8333, 0.5, 0.3399], ["N", 0.0, 0.8333, 0.3399], ["N", 1.0, 0.3333, 0.3399], ["H", 0.3333, 1.0, 0.3195], ["H", 0.1667, 0.1667, 0.3195], ["H", 0.3333, 0.5, 0.3195], ["H", 0.5, 0.8333, 0.3195], ["H", 0.6667, 0.6667, 0.3195], ["H", 0.6667, 0.1667, 0.3195], ["H", 0.8333, 0.5, 0.3195], ["H", 0.0, 0.8333, 0.3195], ["H", 1.0, 0.3333, 0.3195], ["Ga", 0.0198, 0.4997, 0.0013], ["Ga", 0.1715, 0.8364, 0.0008], ["Ga", 0.0125, 0.0086, 0.9975], ["Ga", 0.1715, 0.3541, 0.001], ["Ga", 0.3164, 0.6509, 0.9999], ["Ga", 0.3368, 0.1711, 0.007], ["Ga", 0.4882, 0.4872, 0.0015], ["Ga", 0.6645, 0.8185, 0.9964], ["Ga", 0.5003, 0.9965, 0.9952], ["Ga", 0.6739, 0.3386, 0.9986], ["Ga", 0.8438, 0.6684, 0.9976], ["Ga", 0.8303, 0.1579, 0.0077], ["N", 0.1687, 0.6741, 0.0154], ["N", 0.339, 0.0038, 0.0124], ["N", 0.1713, 0.1794, 0.0121], ["N", 0.3383, 0.5036, 0.016], ["N", 0.4964, 0.8253, 0.009], ["N", 0.5081, 0.3325, 0.0141], ["N", 0.6676, 0.6553, 0.011], ["N", 0.8333, 0.9906, 0.0106], ["N", 0.6651, 0.1649, 0.0115], ["N", 0.8461, 0.5015, 0.011], ["N", 0.0039, 0.839, 0.0116], ["N", 0.9951, 0.3243, 0.015], ["Ga", 0.1674, 0.6678, 0.0532], ["Ga", 0.3342, 0.9984, 0.0523], ["Ga", 0.1653, 0.1681, 0.0523], ["Ga", 0.3344, 0.5011, 0.0536], ["Ga", 0.4993, 0.8317, 0.0501], ["Ga", 0.5027, 0.3351, 0.0531], ["Ga", 0.6672, 0.6652, 0.0509], ["Ga", 0.8331, 0.9958, 0.052], ["Ga", 0.6639, 0.1665, 0.052], ["Ga", 0.8356, 0.5011, 0.0511], ["Ga", 0.0003, 0.8333, 0.0512], ["Ga", 0.0006, 0.3339, 0.0538], ["N", 0.0, 0.5, 0.0646], ["N", 0.1667, 0.8333, 0.0646], ["N", 0.0, 0.0, 0.0646], ["N", 0.1667, 0.3333, 0.0646], ["N", 0.3333, 0.6667, 0.0646], ["N", 0.3333, 0.1667, 0.0646], ["N", 0.5, 0.5, 0.0646], ["N", 0.6667, 0.8333, 0.0646], ["N", 0.5, 0.0, 0.0646], ["N", 0.6667, 0.3333, 0.0646], ["N", 0.8333, 0.6667, 0.0646], ["N", 0.8333, 0.1667, 0.0646], ["Ga", 0.0, 0.5, 0.1037], ["Ga", 0.1667, 0.8333, 0.1037], ["Ga", 0.0, 0.0, 0.1037], ["Ga", 0.1667, 0.3333, 0.1037], ["Ga", 0.3333, 0.6667, 0.1037], ["Ga", 0.3333, 0.1667, 0.1037], ["Ga", 0.5, 0.5, 0.1037], ["Ga", 0.6667, 0.8333, 0.1037], ["Ga", 0.5, 0.0, 0.1037], ["Ga", 0.6667, 0.3333, 0.1037], ["Ga", 0.8333, 0.6667, 0.1037], ["Ga", 0.8333, 0.1667, 0.1037], ["N", 0.1667, 0.6667, 0.1164], ["N", 0.3333, 1.0, 0.1164], ["N", 0.1667, 0.1667, 0.1164], ["N", 0.3333, 0.5, 0.1164], ["N", 0.5, 0.8333, 0.1164], ["N", 0.5, 0.3333, 0.1164], ["N", 0.6667, 0.6667, 0.1164], ["N", 0.8333, 1.0, 0.1164], ["N", 0.6667, 0.1667, 0.1164], ["N", 0.8333, 0.5, 0.1164], ["N", 0.0, 0.8333, 0.1164], ["N", 1.0, 0.3333, 0.1164], ["Ga", 0.1667, 0.6667, 0.1555], ["Ga", 0.3333, 1.0, 0.1555], ["Ga", 0.1667, 0.1667, 0.1555], ["Ga", 0.3333, 0.5, 0.1555], ["Ga", 0.5, 0.8333, 0.1555], ["Ga", 0.5, 0.3333, 0.1555], ["Ga", 0.6667, 0.6667, 0.1555], ["Ga", 0.8333, 1.0, 0.1555], ["Ga", 0.6667, 0.1667, 0.1555], ["Ga", 0.8333, 0.5, 0.1555], ["Ga", 0.0, 0.8333, 0.1555], ["Ga", 1.0, 0.3333, 0.1555], ["N", 0.0, 0.5, 0.1683], ["N", 0.1667, 0.8333, 0.1683], ["N", 0.0, 0.0, 0.1683], ["N", 0.1667, 0.3333, 0.1683], ["N", 0.3333, 0.6667, 0.1683], ["N", 0.3333, 0.1667, 0.1683], ["N", 0.5, 0.5, 0.1683], ["N", 0.6667, 0.8333, 0.1683], ["N", 0.5, 0.0, 0.1683], ["N", 0.6667, 0.3333, 0.1683], ["N", 0.8333, 0.6667, 0.1683], ["N", 0.8333, 0.1667, 0.1683], ["Ga", 0.0, 0.5, 0.2073], ["Ga", 0.1667, 0.8333, 0.2073], ["Ga", 0.0, 0.0, 0.2073], ["Ga", 0.1667, 0.3333, 0.2073], ["Ga", 0.3333, 0.6667, 0.2073], ["Ga", 0.3333, 0.1667, 0.2073], ["Ga", 0.5, 0.5, 0.2073], ["Ga", 0.6667, 0.8333, 0.2073], ["Ga", 0.5, 0.0, 0.2073], ["Ga", 0.6667, 0.3333, 0.2073], ["Ga", 0.8333, 0.6667, 0.2073], ["Ga", 0.8333, 0.1667, 0.2073], ["N", 0.1667, 0.6667, 0.2201], ["N", 0.3333, 1.0, 0.2201], ["N", 0.1667, 0.1667, 0.2201], ["N", 0.3333, 0.5, 0.2201], ["N", 0.5, 0.8333, 0.2201], ["N", 0.5, 0.3333, 0.2201], ["N", 0.6667, 0.6667, 0.2201], ["N", 0.8333, 1.0, 0.2201], ["N", 0.6667, 0.1667, 0.2201], ["N", 0.8333, 0.5, 0.2201], ["N", 0.0, 0.8333, 0.2201], ["N", 1.0, 0.3333, 0.2201], ["H", 0.3333, 1.0, 0.2405], ["H", 0.1667, 0.1667, 0.2405], ["H", 0.3333, 0.5, 0.2405], ["H", 0.5, 0.8333, 0.2405], ["H", 0.6667, 0.6667, 0.2405], ["H", 0.6667, 0.1667, 0.2405], ["H", 0.8333, 0.5, 0.2405], ["H", 0.0, 0.8333, 0.2405], ["H", 1.0, 0.3333, 0.2405], ["O", 0.5906, 0.1438, 0.7855], ["N", 0.1637, 0.5005, 0.9748], ["O", 0.4382, 0.5852, 0.9231], ["O", 0.6029, 0.4691, 0.8994], ["La", 0.3187, 0.9946, 0.6159], ["La", 0.3955, 0.6066, 0.7386], ["N", 0.6387, 0.7637, 0.7264], ["La", 0.412, 0.3189, 0.6799], ["La", 0.1631, 0.1873, 0.859], ["O", 0.6809, 0.3204, 0.8344], ["O", 0.0153, 0.5653, 0.666], ["La", 0.8248, 0.5557, 0.8206], ["O", 0.199, 0.8291, 0.9646], ["La", 0.5308, 0.8281, 0.9306], ["O", 0.3152, 0.6287, 0.8515], ["O", 0.7841, 0.6161, 0.5968], ["O", 0.0469, 0.3633, 0.79], ["O", 0.3352, 0.0839, 0.8655], ["La", 0.1283, 0.8789, 0.7859], ["O", 0.0589, 0.0407, 0.9618], ["La", 0.8569, 0.6153, 0.7499], ["N", 0.347, 0.3267, 0.8216], ["O", 0.3032, 0.1101, 0.7709], ["La", 0.1482, 0.4485, 0.6791], ["O", 0.3215, 0.826, 0.9077], ["O", 0.28, 0.559, 0.6427], ["O", 0.9636, 0.2595, 0.6442], ["N", 0.0984, 0.0224, 0.8176], ["O", 0.9704, 0.2487, 0.8513], ["La", 0.3293, 0.9963, 0.9326], ["O", 0.8378, 0.6209, 0.7016], ["La", 0.2315, 0.4058, 0.9352], ["O", 0.7928, 0.3833, 0.7353], ["O", 0.2403, 0.3808, 0.8881], ["La", 0.4924, 0.7752, 0.6268], ["N", 0.3241, 0.8797, 0.8122], ["O", 0.0558, 0.8679, 0.7348], ["O", 0.5919, 0.5186, 0.6584], ["N", 0.0936, 0.4191, 0.5893], ["N", 0.9631, 0.9708, 0.8741], ["La", 0.7507, 0.1514, 0.621], ["La", 0.9824, 0.3359, 0.7429], ["La", 0.6037, 0.4046, 0.6177], ["O", 0.3228, 0.7233, 0.5958], ["N", 0.002, 0.0513, 0.5999], ["La", 0.1554, 0.2682, 0.619], ["N", 0.8088, 0.0299, 0.7882], ["La", 0.5068, 0.0265, 0.6804], ["N", 0.6153, 0.132, 0.9009], ["O", 0.6568, 0.4742, 0.7772], ["O", 0.9961, 0.1263, 0.7275], ["O", 0.6233, 0.2387, 0.6517], ["La", 0.5735, 0.2777, 0.8764], ["O", 0.9337, 0.8687, 0.6664], ["O", 0.673, 0.8166, 0.5981], ["La", 0.0895, 0.4749, 0.8728], ["O", 0.0618, 0.8208, 0.9138], ["La", 0.2141, 0.1212, 0.728], ["La", 0.619, 0.5301, 0.9433], ["N", 0.2982, 0.8934, 0.6588], ["La", 0.1118, 0.5938, 0.6187], ["La", 0.0482, 0.6426, 0.9397], ["O", 0.1104, 0.8075, 0.5992], ["La", 0.7012, 0.7164, 0.6856], ["La", 0.9173, 0.0937, 0.6781], ["La", 0.841, 0.9199, 0.7515], ["La", 0.1701, 0.2327, 0.7898], ["O", 0.0051, 0.6174, 0.7838], ["O", 0.408, 0.6647, 0.7845], ["La", 0.8489, 0.9018, 0.8243], ["O", 0.0435, 0.4531, 0.9172], ["N", 0.3129, 0.3605, 0.7476], ["La", 0.822, 0.2228, 0.8136], ["O", 0.6467, 0.9997, 0.8357], ["O", 0.5254, 0.0016, 0.5999], ["La", 0.7954, 0.4025, 0.686], ["O", 0.6759, 0.36, 0.9619], ["O", 0.1639, 0.5336, 0.7227], ["N", 0.3661, 0.2318, 0.603], ["N", 0.6776, 0.9651, 0.6567], ["La", 0.7293, 0.1978, 0.9406], ["O", 0.799, 0.0362, 0.9267], ["La", 0.4293, 0.8743, 0.8639], ["La", 0.0971, 0.8554, 0.8683], ["La", 0.7844, 0.0488, 0.8803], ["La", 0.0746, 0.7856, 0.6852], ["La", 0.9059, 0.8974, 0.9324], ["O", 0.8666, 0.7776, 0.7861], ["La", 0.4109, 0.1383, 0.8169], ["O", 0.6763, 0.7837, 0.9603], ["O", 0.8643, 0.6737, 0.9599], ["O", 0.4119, 0.4149, 0.9674], ["La", 0.1912, 0.6168, 0.8101], ["La", 0.5433, 0.9174, 0.7926], ["O", 0.1773, 0.2338, 0.6686], ["La", 0.5124, 0.5334, 0.8009], ["O", 0.719, 0.3161, 0.595], ["N", 0.0249, 0.6268, 0.8466], ["N", 0.5147, 0.0151, 0.958], ["N", 0.4474, 0.1668, 0.7083], ["La", 0.8877, 0.836, 0.6177], ["N", 0.5833, 0.8181, 0.8851], ["O", 0.6742, 0.6452, 0.8342], ["La", 0.4863, 0.5807, 0.8759], ["N", 0.3581, 0.385, 0.7208], ["O", 0.9168, 0.2918, 0.697], ["La", 0.5524, 0.2635, 0.7519]]}, "structure_after_r2scan": {"lattice_angstrom": [[9.567, 5.524, 0.0], [-9.567, 5.524, 0.0], [0.0, 0.0, 50.103]], "sites_fractional": [["Ga", 0.0057, 0.4846, 0.5596], ["Ga", 0.1524, 0.826, 0.5613], ["Ga", 0.0061, 0.0133, 0.5629], ["Ga", 0.1559, 0.3467, 0.5589], ["Ga", 0.3302, 0.6723, 0.5599], ["Ga", 0.338, 0.1864, 0.5653], ["Ga", 0.4968, 0.5043, 0.5622], ["Ga", 0.6668, 0.8297, 0.5607], ["Ga", 0.4988, 0.9955, 0.5619], ["Ga", 0.6754, 0.3315, 0.5598], ["Ga", 0.8271, 0.6576, 0.5611], ["Ga", 0.8313, 0.1624, 0.551], ["N", 0.1609, 0.6654, 0.547], ["N", 0.329, 0.002, 0.5515], ["N", 0.1714, 0.1804, 0.5486], ["N", 0.3317, 0.506, 0.5472], ["N", 0.5022, 0.8346, 0.5474], ["N", 0.5078, 0.3376, 0.5485], ["N", 0.6658, 0.6652, 0.547], ["N", 0.8328, 0.996, 0.547], ["N", 0.6615, 0.1602, 0.5466], ["N", 0.8414, 0.4985, 0.5478], ["N", 0.9921, 0.8353, 0.5486], ["N", 0.991, 0.3254, 0.5416], ["Ga", 0.1659, 0.6669, 0.5083], ["Ga", 0.3322, 0.001, 0.5103], ["Ga", 0.168, 0.1688, 0.5094], ["Ga", 0.3341, 0.5012, 0.5084], ["Ga", 0.5006, 0.8336, 0.5086], ["Ga", 0.5001, 0.3339, 0.5092], ["Ga", 0.6662, 0.6658, 0.5085], ["Ga", 0.8337, 0.9966, 0.5076], ["Ga", 0.6635, 0.1658, 0.5072], ["Ga", 0.8352, 0.5006, 0.5087], ["Ga", 0.9985, 0.8334, 0.5093], ["Ga", 0.0009, 0.3344, 0.5047], ["N", 0.0, 0.5, 0.4954], ["N", 0.1667, 0.8333, 0.4954], ["N", 0.0, 0.0, 0.4954], ["N", 0.1667, 0.3333, 0.4954], ["N", 0.3333, 0.6667, 0.4954], ["N", 0.3333, 0.1667, 0.4954], ["N", 0.5, 0.5, 0.4954], ["N", 0.6667, 0.8333, 0.4954], ["N", 0.5, 0.0, 0.4954], ["N", 0.6667, 0.3333, 0.4954], ["N", 0.8333, 0.6667, 0.4954], ["N", 0.8333, 0.1667, 0.4954], ["Ga", 0.0, 0.5, 0.4563], ["Ga", 0.1667, 0.8333, 0.4563], ["Ga", 0.0, 0.0, 0.4563], ["Ga", 0.1667, 0.3333, 0.4563], ["Ga", 0.3333, 0.6667, 0.4563], ["Ga", 0.3333, 0.1667, 0.4563], ["Ga", 0.5, 0.5, 0.4563], ["Ga", 0.6667, 0.8333, 0.4563], ["Ga", 0.5, 0.0, 0.4563], ["Ga", 0.6667, 0.3333, 0.4563], ["Ga", 0.8333, 0.6667, 0.4563], ["Ga", 0.8333, 0.1667, 0.4563], ["N", 0.1667, 0.6667, 0.4435], ["N", 0.3333, 1.0, 0.4435], ["N", 0.1667, 0.1667, 0.4435], ["N", 0.3333, 0.5, 0.4435], ["N", 0.5, 0.8333, 0.4435], ["N", 0.5, 0.3333, 0.4435], ["N", 0.6667, 0.6667, 0.4435], ["N", 0.8333, 1.0, 0.4435], ["N", 0.6667, 0.1667, 0.4435], ["N", 0.8333, 0.5, 0.4435], ["N", 0.0, 0.8333, 0.4435], ["N", 1.0, 0.3333, 0.4435], ["Ga", 0.1667, 0.6667, 0.4045], ["Ga", 0.3333, 1.0, 0.4045], ["Ga", 0.1667, 0.1667, 0.4045], ["Ga", 0.3333, 0.5, 0.4045], ["Ga", 0.5, 0.8333, 0.4045], ["Ga", 0.5, 0.3333, 0.4045], ["Ga", 0.6667, 0.6667, 0.4045], ["Ga", 0.8333, 1.0, 0.4045], ["Ga", 0.6667, 0.1667, 0.4045], ["Ga", 0.8333, 0.5, 0.4045], ["Ga", 0.0, 0.8333, 0.4045], ["Ga", 1.0, 0.3333, 0.4045], ["N", 0.0, 0.5, 0.3917], ["N", 0.1667, 0.8333, 0.3917], ["N", 0.0, 0.0, 0.3917], ["N", 0.1667, 0.3333, 0.3917], ["N", 0.3333, 0.6667, 0.3917], ["N", 0.3333, 0.1667, 0.3917], ["N", 0.5, 0.5, 0.3917], ["N", 0.6667, 0.8333, 0.3917], ["N", 0.5, 0.0, 0.3917], ["N", 0.6667, 0.3333, 0.3917], ["N", 0.8333, 0.6667, 0.3917], ["N", 0.8333, 0.1667, 0.3917], ["Ga", 0.0, 0.5, 0.3526], ["Ga", 0.1667, 0.8333, 0.3526], ["Ga", 0.0, 0.0, 0.3526], ["Ga", 0.1667, 0.3333, 0.3526], ["Ga", 0.3333, 0.6667, 0.3526], ["Ga", 0.3333, 0.1667, 0.3526], ["Ga", 0.5, 0.5, 0.3526], ["Ga", 0.6667, 0.8333, 0.3526], ["Ga", 0.5, 0.0, 0.3526], ["Ga", 0.6667, 0.3333, 0.3526], ["Ga", 0.8333, 0.6667, 0.3526], ["Ga", 0.8333, 0.1667, 0.3526], ["N", 0.1667, 0.6667, 0.3399], ["N", 0.3333, 1.0, 0.3399], ["N", 0.1667, 0.1667, 0.3399], ["N", 0.3333, 0.5, 0.3399], ["N", 0.5, 0.8333, 0.3399], ["N", 0.5, 0.3333, 0.3399], ["N", 0.6667, 0.6667, 0.3399], ["N", 0.8333, 1.0, 0.3399], ["N", 0.6667, 0.1667, 0.3399], ["N", 0.8333, 0.5, 0.3399], ["N", 0.0, 0.8333, 0.3399], ["N", 1.0, 0.3333, 0.3399], ["H", 0.3333, 1.0, 0.3195], ["H", 0.1667, 0.1667, 0.3195], ["H", 0.3333, 0.5, 0.3195], ["H", 0.5, 0.8333, 0.3195], ["H", 0.6667, 0.6667, 0.3195], ["H", 0.6667, 0.1667, 0.3195], ["H", 0.8333, 0.5, 0.3195], ["H", 0.0, 0.8333, 0.3195], ["H", 1.0, 0.3333, 0.3195], ["Ga", 0.0193, 0.4995, 0.0011], ["Ga", 0.1697, 0.8373, 0.0005], ["Ga", 0.0092, 0.0103, 0.9975], ["Ga", 0.1705, 0.3538, 0.001], ["Ga", 0.3147, 0.6517, 0.9998], ["Ga", 0.3366, 0.1735, 0.0058], ["Ga", 0.4863, 0.4872, 0.0018], ["Ga", 0.664, 0.8197, 0.9966], ["Ga", 0.4999, 0.9981, 0.9954], ["Ga", 0.6726, 0.3372, 0.9988], ["Ga", 0.8417, 0.6682, 0.9971], ["Ga", 0.8324, 0.1629, 0.0012], ["N", 0.1674, 0.6751, 0.0153], ["N", 0.337, 0.0049, 0.0124], ["N", 0.1704, 0.1789, 0.0123], ["N", 0.3367, 0.5042, 0.016], ["N", 0.4955, 0.8253, 0.0093], ["N", 0.5072, 0.3333, 0.0142], ["N", 0.6661, 0.6552, 0.0111], ["N", 0.8314, 0.9923, 0.0108], ["N", 0.6648, 0.1653, 0.0119], ["N", 0.8454, 0.5024, 0.011], ["N", 0.0019, 0.8398, 0.0115], ["N", 0.9953, 0.3252, 0.0151], ["Ga", 0.167, 0.6678, 0.0529], ["Ga", 0.3345, 0.9991, 0.0518], ["Ga", 0.1653, 0.1681, 0.0519], ["Ga", 0.3339, 0.501, 0.0535], ["Ga", 0.4992, 0.8317, 0.0498], ["Ga", 0.5025, 0.3345, 0.0529], ["Ga", 0.6673, 0.6656, 0.0507], ["Ga", 0.8327, 0.9982, 0.0508], ["Ga", 0.6658, 0.1664, 0.0511], ["Ga", 0.8356, 0.5011, 0.0507], ["Ga", 0.9997, 0.8337, 0.0508], ["Ga", 0.999, 0.3323, 0.0531], ["N", 0.0, 0.5, 0.0646], ["N", 0.1667, 0.8333, 0.0646], ["N", 0.0, 0.0, 0.0646], ["N", 0.1667, 0.3333, 0.0646], ["N", 0.3333, 0.6667, 0.0646], ["N", 0.3333, 0.1667, 0.0646], ["N", 0.5, 0.5, 0.0646], ["N", 0.6667, 0.8333, 0.0646], ["N", 0.5, 0.0, 0.0646], ["N", 0.6667, 0.3333, 0.0646], ["N", 0.8333, 0.6667, 0.0646], ["N", 0.8333, 0.1667, 0.0646], ["Ga", 0.0, 0.5, 0.1037], ["Ga", 0.1667, 0.8333, 0.1037], ["Ga", 0.0, 0.0, 0.1037], ["Ga", 0.1667, 0.3333, 0.1037], ["Ga", 0.3333, 0.6667, 0.1037], ["Ga", 0.3333, 0.1667, 0.1037], ["Ga", 0.5, 0.5, 0.1037], ["Ga", 0.6667, 0.8333, 0.1037], ["Ga", 0.5, 0.0, 0.1037], ["Ga", 0.6667, 0.3333, 0.1037], ["Ga", 0.8333, 0.6667, 0.1037], ["Ga", 0.8333, 0.1667, 0.1037], ["N", 0.1667, 0.6667, 0.1164], ["N", 0.3333, 1.0, 0.1164], ["N", 0.1667, 0.1667, 0.1164], ["N", 0.3333, 0.5, 0.1164], ["N", 0.5, 0.8333, 0.1164], ["N", 0.5, 0.3333, 0.1164], ["N", 0.6667, 0.6667, 0.1164], ["N", 0.8333, 1.0, 0.1164], ["N", 0.6667, 0.1667, 0.1164], ["N", 0.8333, 0.5, 0.1164], ["N", 0.0, 0.8333, 0.1164], ["N", 1.0, 0.3333, 0.1164], ["Ga", 0.1667, 0.6667, 0.1555], ["Ga", 0.3333, 1.0, 0.1555], ["Ga", 0.1667, 0.1667, 0.1555], ["Ga", 0.3333, 0.5, 0.1555], ["Ga", 0.5, 0.8333, 0.1555], ["Ga", 0.5, 0.3333, 0.1555], ["Ga", 0.6667, 0.6667, 0.1555], ["Ga", 0.8333, 1.0, 0.1555], ["Ga", 0.6667, 0.1667, 0.1555], ["Ga", 0.8333, 0.5, 0.1555], ["Ga", 0.0, 0.8333, 0.1555], ["Ga", 1.0, 0.3333, 0.1555], ["N", 0.0, 0.5, 0.1683], ["N", 0.1667, 0.8333, 0.1683], ["N", 0.0, 0.0, 0.1683], ["N", 0.1667, 0.3333, 0.1683], ["N", 0.3333, 0.6667, 0.1683], ["N", 0.3333, 0.1667, 0.1683], ["N", 0.5, 0.5, 0.1683], ["N", 0.6667, 0.8333, 0.1683], ["N", 0.5, 0.0, 0.1683], ["N", 0.6667, 0.3333, 0.1683], ["N", 0.8333, 0.6667, 0.1683], ["N", 0.8333, 0.1667, 0.1683], ["Ga", 0.0, 0.5, 0.2073], ["Ga", 0.1667, 0.8333, 0.2073], ["Ga", 0.0, 0.0, 0.2073], ["Ga", 0.1667, 0.3333, 0.2073], ["Ga", 0.3333, 0.6667, 0.2073], ["Ga", 0.3333, 0.1667, 0.2073], ["Ga", 0.5, 0.5, 0.2073], ["Ga", 0.6667, 0.8333, 0.2073], ["Ga", 0.5, 0.0, 0.2073], ["Ga", 0.6667, 0.3333, 0.2073], ["Ga", 0.8333, 0.6667, 0.2073], ["Ga", 0.8333, 0.1667, 0.2073], ["N", 0.1667, 0.6667, 0.2201], ["N", 0.3333, 1.0, 0.2201], ["N", 0.1667, 0.1667, 0.2201], ["N", 0.3333, 0.5, 0.2201], ["N", 0.5, 0.8333, 0.2201], ["N", 0.5, 0.3333, 0.2201], ["N", 0.6667, 0.6667, 0.2201], ["N", 0.8333, 1.0, 0.2201], ["N", 0.6667, 0.1667, 0.2201], ["N", 0.8333, 0.5, 0.2201], ["N", 0.0, 0.8333, 0.2201], ["N", 1.0, 0.3333, 0.2201], ["H", 0.3333, 1.0, 0.2405], ["H", 0.1667, 0.1667, 0.2405], ["H", 0.3333, 0.5, 0.2405], ["H", 0.5, 0.8333, 0.2405], ["H", 0.6667, 0.6667, 0.2405], ["H", 0.6667, 0.1667, 0.2405], ["H", 0.8333, 0.5, 0.2405], ["H", 0.0, 0.8333, 0.2405], ["H", 1.0, 0.3333, 0.2405], ["O", 0.562, 0.1315, 0.7847], ["N", 0.1639, 0.5039, 0.9746], ["O", 0.4275, 0.575, 0.9235], ["O", 0.5871, 0.4568, 0.8999], ["La", 0.3155, 0.9944, 0.6163], ["La", 0.385, 0.5876, 0.738], ["N", 0.632, 0.7483, 0.7265], ["La", 0.4023, 0.2998, 0.6813], ["La", 0.1384, 0.1734, 0.8591], ["O", 0.6533, 0.3056, 0.8348], ["O", 0.0049, 0.564, 0.6646], ["La", 0.7959, 0.539, 0.8205], ["O", 0.1911, 0.8301, 0.9645], ["La", 0.5196, 0.8187, 0.9309], ["O", 0.2925, 0.6115, 0.8508], ["O", 0.7911, 0.6233, 0.5975], ["O", 0.0235, 0.3493, 0.7891], ["O", 0.3062, 0.0661, 0.8667], ["La", 0.0978, 0.8633, 0.7862], ["O", 0.0497, 0.049, 0.9617], ["La", 0.8205, 0.6048, 0.7497], ["N", 0.3219, 0.3103, 0.8219], ["O", 0.2707, 0.0918, 0.7721], ["La", 0.1332, 0.4416, 0.6785], ["O", 0.2969, 0.7998, 0.9105], ["O", 0.2774, 0.5529, 0.6429], ["O", 0.954, 0.2483, 0.6439], ["N", 0.0655, 0.0066, 0.8179], ["O", 0.9442, 0.2319, 0.8507], ["La", 0.3253, 0.9914, 0.9309], ["O", 0.8399, 0.627, 0.7015], ["La", 0.2172, 0.3997, 0.9352], ["O", 0.7608, 0.3769, 0.7329], ["O", 0.2209, 0.3665, 0.8886], ["La", 0.4889, 0.7693, 0.626], ["N", 0.2949, 0.8617, 0.8122], ["O", 0.0257, 0.8675, 0.7377], ["O", 0.6056, 0.4968, 0.6616], ["N", 0.0852, 0.4137, 0.5895], ["N", 0.9401, 0.9592, 0.8756], ["La", 0.7359, 0.1501, 0.6224], ["La", 0.9567, 0.3398, 0.7428], ["La", 0.5952, 0.4108, 0.6168], ["O", 0.3227, 0.7161, 0.5952], ["N", 0.0107, 0.047, 0.5999], ["La", 0.1523, 0.268, 0.6191], ["N", 0.7723, 0.0084, 0.7903], ["La", 0.4915, 0.0088, 0.6812], ["N", 0.584, 0.1192, 0.9021], ["O", 0.6333, 0.4593, 0.779], ["O", 0.9768, 0.1309, 0.7303], ["O", 0.603, 0.2163, 0.6528], ["La", 0.5445, 0.2629, 0.8764], ["O", 0.9342, 0.8738, 0.6677], ["O", 0.6764, 0.8282, 0.5977], ["La", 0.0669, 0.458, 0.8724], ["O", 0.0502, 0.8198, 0.9132], ["La", 0.1868, 0.1135, 0.7288], ["La", 0.6095, 0.5235, 0.9433], ["N", 0.2901, 0.8742, 0.6572], ["La", 0.1133, 0.5993, 0.619], ["La", 0.0482, 0.6446, 0.9385], ["O", 0.1151, 0.8045, 0.5984], ["La", 0.6971, 0.7104, 0.6852], ["La", 0.9047, 0.0886, 0.6786], ["La", 0.8211, 0.9159, 0.7527], ["La", 0.1468, 0.2176, 0.7904], ["O", 0.9737, 0.599, 0.7819], ["O", 0.3824, 0.6496, 0.7834], ["La", 0.8183, 0.8841, 0.8248], ["O", 0.0281, 0.4439, 0.9174], ["N", 0.3341, 0.3538, 0.7504], ["La", 0.7926, 0.2079, 0.8132], ["O", 0.6063, 0.9963, 0.837], ["O", 0.5198, 0.9989, 0.5993], ["La", 0.7807, 0.4059, 0.6844], ["O", 0.6684, 0.3568, 0.9623], ["O", 0.1569, 0.5211, 0.7226], ["N", 0.3603, 0.2269, 0.6034], ["N", 0.6725, 0.9541, 0.657], ["La", 0.7171, 0.1928, 0.9398], ["O", 0.7755, 0.0209, 0.9252], ["La", 0.3985, 0.8533, 0.8639], ["La", 0.0701, 0.8433, 0.8675], ["La", 0.7584, 0.0316, 0.8795], ["La", 0.0726, 0.7865, 0.6855], ["La", 0.8993, 0.8977, 0.9324], ["O", 0.8357, 0.7638, 0.7875], ["La", 0.3908, 0.1232, 0.8168], ["O", 0.6673, 0.7773, 0.9606], ["O", 0.8581, 0.6711, 0.9598], ["O", 0.404, 0.4076, 0.9684], ["La", 0.1618, 0.6009, 0.8095], ["La", 0.511, 0.9028, 0.7925], ["O", 0.1682, 0.235, 0.6704], ["La", 0.4832, 0.5171, 0.8014], ["O", 0.7105, 0.3172, 0.5957], ["N", 0.0006, 0.6076, 0.8462], ["N", 0.5065, 0.0098, 0.9583], ["N", 0.3998, 0.122, 0.7079], ["La", 0.8798, 0.8395, 0.6187], ["N", 0.5587, 0.8047, 0.8843], ["O", 0.6463, 0.6267, 0.8353], ["La", 0.4673, 0.5683, 0.8757], ["N", 0.383, 0.3758, 0.7233], ["O", 0.901, 0.2909, 0.6963], ["La", 0.5166, 0.2565, 0.751]]}, "definitions": "The barrier for holes is the channel's valence edge less the insulator's, and that for electrons is the insulator's conduction edge less the channel's. By our own rule, the glass's valence edge passes over one filled level for every 20 anions, which in oxides usually puts it 0.2 to 0.7 eV under the highest, and with nitrogen can put it further. Its conduction edge passes over up to as many empty levels that are spread over fewer than ten atoms.", "run_times": ["r²SCAN and HSE06 on the channel's crystal (4 atoms): 11 s on 16 vCPUs (Intel Xeon).", "melt, quench and vibrations of the glass with PET-MAD, 6 runs (92 atoms): 809 to 1,671 s each on 4 vCPUs (AMD EPYC, Intel Xeon).", "r²SCAN relaxation of the glass in the DFT code, 6 runs (92 atoms): 412 to 1,314 s each on 16 vCPUs (AMD EPYC).", "levels of the glass in the DFT code, once with HSE06 and twice with dielectric-dependent PBE0, 6 runs (92 atoms): 327 to 481 s each on 16 vCPUs (AMD EPYC).", "melt and quench of the insulator on the channel with PET-MAD, 10 runs (275 atoms): 1,224 to 1,689 s each on 16 vCPUs (AMD EPYC).", "r²SCAN relaxation of the stack in the DFT code, 10 runs (365 atoms): 726 to 2,485 s each on 16 vCPUs (AMD EPYC, Intel Xeon)."]}